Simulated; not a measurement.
{"material": "amorphous Ge₂₆Se₆₉Te₅", "family": "selector and phase-change alloys", "design": {"base": "Se", "second": "Ge", "second_percent": 26, "third": "Te", "third_percent": 5, "fourth": null, "fourth_percent": 0}, "nominal_atomic_percent": {"Ge": 26.0, "Se": 69.0, "Te": 5.0}, "method": "One cell of this glass, which learned potentials quenched from the melt and DFT then relaxed. One cell's values scatter about the glass's. The melts were cooled under a load, which was chosen to bring six trial glasses near their measured densities. So fast a quench leaves more disorder than a real glass has, and the composition may really crystallise or unmix. VASP then calculated the cells in r²SCAN+rVV10 at one k-point, without spin. A cell counts as relaxed if no force is over 0.15 eV/Å. A learned potential proposes how the ions follow a strain or a field, and directions in which it slides are pinned. That can leave one cell's modulus a fifth too high. The moduli are Voigt's averages, an upper bound. Neighbours are counted within 0.4 Å of the sum of their covalent radii but not across four-membered rings, and their means are over the atoms. The mean bond length averages each kind of bond's median. The formation energy is from the elements' crystals and molecules, whose runs had their own cutoff and k-meshes, with no correction. The electrons' responses are plain r²SCAN's. The spectrum is of independent electrons on a finer mesh, with the empty bands raised by HSE06's shift. Tauc's line is fitted where α is 100,000 to 400,000 per cm. The index is at 1550 nm, from that spectrum alone. The index leaves out the defects' absorption, below the Tauc gap or under 0.25 eV in r²SCAN. A nearly gapless cell's index can be a fifth from the others'.", "check_against_measurements": {"summary": "Against measurements on chalcogenide films and glasses, this method's mean error, and its root-mean-square error in a change, were: density 3% low and 4% (32 cases, and 1 with no value); Young's modulus 14% low and 20% (32 cases); index 7% high and 11% (18 cases); dielectric constant κ 4% high and 24% (8 cases, and 2 with no value); Tauc gap 22% low and 29% (27 cases). Over amorphous materials of all sorts, they were 1% high and 2% for 50 bond lengths, and 1% high and 13% for 53 coordination numbers. Between like materials the Tauc gap did no better than predicting no change. There were too few cases to judge dielectric constant κ. No formation energy or thermal conductivity was compared.", "properties": {"density": {"bar": "met", "least_change_taken_as_resolved": "10%"}, "Young's modulus": {"bar": "missed, with an error in a change of 20%, against a bar of 13% and 44% for predicting no change", "least_change_taken_as_resolved": "22%"}, "refractive index": {"bar": "missed, with an error in a change of 11%, against a bar of 3.5% and 22% for predicting no change", "least_change_taken_as_resolved": "13%"}, "mean bond length": {"bar": "missed, with an error in a change of 2.7% among films, against a bar of 2% and 22% for predicting no change", "least_change_taken_as_resolved": "4%"}, "mean coordination number": {"bar": "missed, with an error in a change of 13% (15% among films), against a bar of 10% and 69% for predicting no change", "least_change_taken_as_resolved": "17%"}}, "failed": {"Tauc gap, between like materials": "an error in a change of 29%, against a bar of 9% and 24% for predicting no change"}}, "atoms_in_the_cell": {"Ge": 26, "Se": 69, "Te": 5}, "density_g_per_cm3": 4.256, "youngs_modulus_gpa": 14.497, "mean_coordination": 2.6, "mean_bond_length_angstrom": 2.414, "formation_energy_ev_per_atom": -0.144, "static_dielectric_constant": 10.419, "refractive_index": 2.584, "tauc_gap_ev": 1.541, "bulk_modulus_gpa": 12.043, "shear_modulus_gpa": 5.578, "electronic_dielectric_constant": 6.688, "hse06_gap_between_levels_at_gamma_ev": 1.537, "failures": [], "structure_from_the_learned_potential": {"cubic_cell_side_angstrom": 14.515, "positions_angstrom": {"Ge": [[2.962, 13.388, 4.367], [11.186, 13.842, 12.55], [3.592, 3.469, 1.877], [6.648, 8.474, 13.05], [5.281, 11.51, 12.947], [8.508, 0.768, 2.982], [14.472, 0.308, 4.863], [6.687, 5.363, 11.428], [5.365, 13.998, 10.452], [1.435, 9.874, 9.386], [9.765, 8.738, 10.928], [6.402, 2.641, 9.547], [9.883, 4.309, 2.257], [3.432, 4.671, 9.986], [11.534, 6.217, 4.789], [3.765, 12.092, 7.905], [14.483, 3.685, 9.259], [9.87, 1.433, 14.261], [6.313, 5.508, 2.771], [12.36, 8.703, 6.228], [1.178, 3.044, 12.417], [8.458, 12.738, 4.983], [6.138, 10.244, 5.846], [2.958, 6.255, 2.829], [11.473, 0.179, 5.351], [12.705, 8.149, 12.87]], "Se": [[8.885, 5.149, 10.451], [4.982, 7.314, 2.069], [13.229, 6.502, 6.41], [12.492, 4.141, 10.518], [4.36, 12.09, 3.05], [1.001, 1.676, 14.41], [10.766, 9.556, 7.756], [7.926, 0.487, 0.743], [4.243, 2.896, 8.639], [6.502, 12.004, 10.963], [0.013, 12.681, 11.371], [13.682, 3.054, 7.125], [6.888, 14.476, 4.488], [2.078, 12.161, 6.241], [1.384, 7.557, 3.936], [3.113, 1.381, 0.85], [13.506, 7.945, 10.66], [12.075, 5.012, 2.83], [6.748, 6.199, 13.611], [13.169, 13.303, 6.166], [9.974, 3.783, 14.468], [14.416, 11.677, 9.2], [9.457, 12.717, 7.072], [11.796, 0.144, 0.219], [3.665, 0.999, 5.101], [1.044, 1.883, 10.359], [8.538, 6.292, 2.25], [2.266, 5.135, 0.842], [14.251, 10.118, 6.186], [7.977, 4.148, 8.518], [4.66, 0.474, 12.513], [10.027, 0.709, 7.14], [12.848, 14.241, 10.92], [3.468, 13.004, 13.115], [4.438, 9.281, 12.905], [5.075, 6.411, 10.013], [0.974, 13.682, 3.09], [10.273, 7.543, 8.945], [5.946, 12.288, 7.029], [6.978, 8.531, 7.29], [7.4, 8.815, 10.834], [3.776, 10.215, 9.332], [10.786, 10.874, 10.662], [12.724, 1.734, 4.086], [5.954, 3.505, 1.563], [3.357, 14.0, 9.177], [3.269, 4.247, 4.112], [6.398, 3.043, 11.872], [10.248, 11.692, 12.848], [9.111, 2.825, 3.949], [6.138, 5.439, 5.153], [1.6, 1.446, 6.203], [10.399, 7.533, 12.866], [7.095, 0.46, 9.127], [7.912, 9.648, 0.175], [1.196, 8.527, 11.304], [13.51, 4.131, 12.721], [11.242, 8.49, 4.129], [13.047, 10.188, 14.087], [10.256, 13.558, 3.496], [2.29, 9.6, 0.964], [4.251, 8.961, 5.274], [1.027, 8.575, 7.414], [9.582, 1.007, 11.972], [6.537, 11.547, 0.47], [9.722, 5.415, 6.108], [3.002, 4.541, 12.327], [7.749, 10.662, 4.108], [1.527, 5.444, 8.786]], "Te": [[2.606, 10.103, 3.578], [7.886, 7.321, 5.194], [14.069, 6.487, 14.324], [11.161, 3.39, 7.645], [14.351, 8.964, 1.444]]}}, "structure_relaxed_by_dft": {"cubic_cell_side_angstrom": 14.6, "positions_angstrom": {"Ge": [[3.059, 13.445, 4.415], [11.167, 13.814, 12.638], [3.6, 3.522, 1.846], [6.606, 8.464, 13.13], [5.23, 11.492, 13.045], [8.576, 0.758, 3.065], [14.599, 0.288, 4.909], [6.7, 5.363, 11.515], [5.349, 13.982, 10.527], [1.35, 9.91, 9.359], [9.825, 8.702, 11.064], [6.453, 2.577, 9.661], [9.968, 4.298, 2.343], [3.487, 4.608, 9.992], [11.591, 6.219, 4.887], [3.778, 12.106, 7.919], [14.585, 3.681, 9.289], [9.981, 1.38, 14.425], [6.341, 5.471, 2.875], [12.503, 8.721, 6.278], [1.19, 3.007, 12.42], [8.458, 12.805, 5.068], [6.174, 10.213, 5.953], [2.994, 6.368, 2.718], [11.545, 0.179, 5.396], [12.737, 8.313, 12.985]], "Se": [[8.894, 5.142, 10.524], [5.125, 7.379, 2.191], [13.355, 6.515, 6.447], [12.654, 4.104, 10.629], [4.614, 12.439, 3.027], [1.01, 1.75, 14.476], [11.111, 9.6, 7.993], [7.983, 0.513, 0.817], [4.327, 2.83, 8.664], [6.432, 11.941, 11.039], [0.09, 12.775, 11.308], [13.731, 3.055, 7.146], [6.963, 0.029, 4.617], [2.129, 12.202, 6.235], [1.427, 7.881, 3.458], [3.11, 1.415, 0.849], [13.535, 7.924, 10.78], [12.142, 5.061, 2.9], [6.716, 6.18, 13.715], [13.235, 13.381, 6.2], [10.215, 3.714, 0.061], [14.477, 11.761, 9.143], [9.519, 12.786, 7.143], [11.805, 14.527, 0.259], [3.638, 1.028, 5.17], [1.052, 1.842, 10.357], [8.577, 6.236, 2.315], [2.451, 5.219, 0.688], [14.398, 10.122, 6.037], [7.967, 4.147, 8.606], [4.702, 0.391, 12.598], [10.084, 0.677, 7.189], [12.921, 14.257, 11.076], [3.453, 13.056, 13.212], [4.389, 9.26, 13.035], [5.113, 6.378, 10.054], [1.021, 13.722, 3.166], [10.364, 7.579, 9.032], [6.024, 12.26, 7.189], [7.247, 8.601, 7.384], [7.455, 8.749, 10.922], [3.692, 10.24, 9.388], [10.829, 10.861, 10.803], [12.812, 1.718, 4.127], [5.991, 3.422, 1.718], [3.375, 14.013, 9.225], [3.137, 4.352, 4.044], [6.423, 3.033, 11.973], [9.876, 11.831, 12.784], [9.223, 2.8, 4.032], [6.172, 5.406, 5.261], [1.601, 1.385, 6.329], [10.484, 7.474, 12.99], [7.156, 0.38, 9.306], [7.933, 9.674, 0.093], [1.14, 8.584, 11.306], [13.718, 4.201, 12.762], [11.146, 8.48, 4.304], [12.783, 10.472, 13.978], [10.276, 13.599, 3.579], [1.774, 10.9, 0.601], [4.24, 9.131, 5.368], [1.05, 8.638, 7.341], [9.709, 1.065, 12.115], [6.531, 11.544, 0.457], [9.79, 5.372, 6.192], [3.069, 4.433, 12.325], [7.775, 10.741, 4.191], [1.579, 5.413, 8.808]], "Te": [[3.139, 10.196, 3.096], [7.927, 7.312, 5.295], [14.255, 7.037, 0.029], [11.222, 3.366, 7.652], [14.382, 9.611, 1.264]]}}, "run_times": ["melt and quench on a learned NEP in LAMMPS, and an anneal on PET-MAD-S 1.6, 6 runs (100 atoms): 818 to 937 s each on 4 vCPUs (AMD EPYC, Intel Xeon).", "r²SCAN+rVV10 relaxation in VASP, 6 runs (100 atoms): 392 to 1,529 s each on 16 vCPUs (AMD EPYC, Intel Xeon).", "r²SCAN response to a field in VASP, 4 runs (100 atoms): 997 to 1,492 s each on 16 vCPUs (AMD EPYC, Intel Xeon).", "r²SCAN+rVV10 force constants in VASP, 4 runs (100 atoms): 456 to 1,003 s each on 16 vCPUs (AMD EPYC, Intel Xeon).", "r²SCAN+rVV10 elastic constants in VASP, 6 runs (100 atoms): 509 to 1,298 s each on 16 vCPUs (AMD EPYC, Intel Xeon).", "HSE06 levels in VASP, 4 runs (100 atoms): 143 to 209 s each on 16 vCPUs (AMD EPYC).", "r²SCAN optical spectrum in VASP, 4 runs (100 atoms): 423 to 644 s each on 16 vCPUs (AMD EPYC, Intel Xeon)."]}